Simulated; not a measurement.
{"formula": "Ge2TeSe", "space_group": "R3m", "property": "point defect", "of": {"defect": "As on Ge's site", "site": ["Ge", "3a", 0, 0, 0.17]}, "method": {"name": "HSE06 supercell at one k-point, with the atoms held where r²SCAN+rVV10 left them after a search in PBEsol, and corrected for its size", "program": "VASP 6.6.1, with our DFT code for the band gap and the permittivities, and pydefect 0.10.1 for the correction", "known_error": "Twenty donors' levels were 0.13 eV from measured ones on average, but the eight deeper than 0.1 eV were 0.3 off and the worst 1.2."}, "notes": ["Charges from +1 to −1 were calculated, in a supercell of 48 atoms whose images lie 11.4 Å apart. There, at one mean-value k-point, away from Γ, VASP relaxed eleven defect structures with PBEsol, and then, with r²SCAN+rVV10, the best at each charge that the defect held. A relaxation stops, often at its first step in the second functional, once it is predicted to gain under 4 meV more in the first or 8 meV in the second, and that gain is counted. One that runs out of steps may have up to 50 meV left. The size correction (after Kumagai and Oba) uses a static permittivity of 16 to 26 by axis. Of two sites it is on the one that is lowest at a charge of +1, by 0.08 eV in PBEsol. Its other charges were started only there, and on another site its levels may differ.", "Only the nearest neighbours are listed, so longer bonds may be left out.", "A shallow level's depth isn't the hybrid's own, since the model takes its mass and permittivity from the study in r²SCAN.", "The remaining notes are on the crystal's structure and ground state.", "With spin–orbit coupling a gap in r²SCAN+rVV10 is usually too narrow, so it needn't be nearer the real one than the gap without."], "caution": "The crystal's structure or ground state is in some doubt; see the notes after the results.", "values": {"host_band_gap_eV": 0.45, "stable_charges": [0, -1], "transition_levels": [{"charges": "0/-1", "above_valence_band_eV": 0.01, "below_conduction_band_eV": 0.44, "kind": "shallow acceptor"}]}, "structure": {"cell": {"a": 3.941, "c": 23.933}, "sites": [["Ge", "3a", 0, 0, 0], ["Ge", "3a", 0, 0, 0.17], ["Te", "3a", 0, 0, 0.5681], ["Se", "3a", 0, 0, 0.3864]], "relaxed_in": "r²SCAN+rVV10", "starting_structure": "a calculated one from the Alexandria database"}, "ground_state": {"method": "r²SCAN+rVV10", "program": "our DFT code", "energy_above_hull_meV_per_atom": 85, "magnetic_order": "none"}, "notes_on_the_results": {"notes": ["VASP then ran HSE06 on four of the defect's structures and on the perfect cell, with the atoms held. Those are the states that were stable in r²SCAN or might become so, and the hybrid hasn't tested any other charge. The valence-band top is the perfect cell's highest level, moved by r²SCAN's step from its k-point to the true top, and the gap of 0.5 eV is HSE06's by our DFT code. These values leave out spin–orbit coupling, which narrows the ground state's gap by 0.14 eV.", "As the Fermi level rises through the gap, the defect's charge goes from 0 to −1. (0/−1) is shallow: no deeper state of its hole was found, and a hydrogen-like model with a calculated band mass of 0.4 free-electron masses binds it by roughly 0.011 eV. No positive state was found to be stable in the gap (though the crossing (+1/−1) lies only 0.04 eV inside the valence band).", "Counting from the valence-band top, the study from r²SCAN+rVV10's energies, in the same gap, has (0/−1) shallow, about 0.011 eV from the valence-band top by a hydrogen-like model.", "At a charge of −1, it has 1 Ge at 2.65 Å, 2 Te at 2.69 to 2.79 Å and 2 Se at 3.04 to 3.10 Å, where Ge had 3 Te at 2.75 Å (of which 1 Te is now 3.82 Å away), and lies 1.0 Å off the site.", "These further numbers aren't settled. Another state at a charge of 0 isn't counted, since some of the charge is in a band. If it is counted, then by HSE06's own states, at +1, 0 and −1, (0/−1) lies 0.29 eV inside the valence band. The energy of so spread a hole depends on the cell. At its one k-point, the perfect crystal's highest filled level lies 0.42 eV below the valence-band top, and the hole gains up to 0.10 eV by exchange with itself.", "The remaining notes are on the crystal's structure and ground state.", "Another structure of this formula, one from the Materials Project in space group R-3m, whose strongest bonds, judged by their lengths, form a three-dimensional network, lies 11 meV per atom below the crystal.", "In r²SCAN+rVV10, a gap as narrow as this crystal's is often half the real one, or less."]}, "run_times": {"this_property": ["Our DFT code, r²SCAN single point, 2 runs (4 atoms): 5 s (100 k-points) and 7 s (432 k-points) on 4 vCPUs (AMD EPYC).", "Our DFT code, r²SCAN single point with band energies, 6 runs (4 atoms, 256 k-points): from 6 s (bands at 23 k-points) to 10 s (bands at 152 k-points) on 4 vCPUs (AMD EPYC), summing to 45 s.", "Our DFT code, HSE06 single point with band energies (4 atoms, 196 k-points, bands at 6 k-points): 80 s on 16 vCPUs (AMD EPYC).", "Our DFT code, r²SCAN DFPT Γ-point phonons, permittivity and Born charges with their ground state (4 atoms, 256 k-points, 864-point k-mesh for the density and further k-points of its own for the field's response): 37 s on 16 vCPUs (AMD EPYC).", "pydefect, finite-size charge corrections, 12 runs: 2 to 3 s each on 4 vCPUs (AMD EPYC), summing to 35 s.", "Its runs, timed or not, include those on the perfect crystal, and the semilocal search for the defect's structures."]}}